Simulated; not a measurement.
{"material": "amorphous SiO₂/largely crystalline HfO₂ with an oxide layer of 75% Al and 25% B", "family": "dipole layers between amorphous silica and largely crystalline hafnia", "design": {"dopant": "Al", "codopant": "B", "share": 25}, "added_cations_1e14_per_cm2": {"Al": 5.44, "B": 1.81}, "method": "Learned potentials made this structure. NEP89 quenched the two films, and PET-MAD relaxed them, and then, with every mass set to 25 u, melted the middle of the stack at 5000 K, held it at 3200 K for 4.5 ps, cooled it to 1400 K in 9 ps and then to 100 K, and relaxed it. r²SCAN at 500 eV (PAW, Γ point, dipole correction) then relaxed it for up to 12 steps, towards 0.12 eV/Å. Atoms tagged 0 stayed where the potentials put them, and those tagged 2 moved as one body. The undoped stacks' and crystalline oxides' values were calculated beforehand in the DFT code, with the same PAW files. A threshold shift is the vacuum step of a blank, which is the same stack with a layer of HfO₂, less this stack's.", "check_against_measurements": "This method missed its check: for six elements, differences between mean shifts were 0.32 V off, where 0.25 was allowed and predicting no change gives 0.44. That supports a large change's direction, and not its size. The other quantities are unchecked. Measured with Al alone, in other stacks: +40 mV for each 10¹⁴/cm² (Suarez-Segovia et al., IEEE Electron Device Letters), and +0.12 V for 0.56 nm of its oxide (Zheng et al., IEEE Transactions on Electron Devices, 2022). No measured shift was compared for B.", "limits": "There is no silicon channel, gate metal or fixed charge, and the layer was put at the interface by hand. The potentials have no explicit long-range electrostatics. PET-MAD's energies favour large dipoles more than r²SCAN's do, so it probably exaggerates differences between layers. The slab's free faces can set its gap. The melt's height is fixed by an assumed volume for each oxide, which the added thickness mostly repeats.", "note": "This is one small glass. Its step scatters from glass to glass by 0.6 to 1.2 V, depending on the layer, so only the mean of many is a prediction. A state's shares are as the DFT code divides it among the atoms, and another division would give other shares.", "zero_of_the_shifts": "The blank only adds HfO₂ to HfO₂, which should shift nothing, yet its vacuum step lies 0.26 ± 0.05 V from that of the stack with no layer, for an unknown cause. So the zero of these shifts is unsure by about that much, and those from the blank were mostly more negative than the measured ones.", "threshold_shift_of_all_cells_V": {"mean": 0.13, "standard_error": 0.077, "cells": 128, "mean_from_the_stack_with_no_layer": 0.394}, "r2SCAN": {"vacuum_step_hafnia_less_silica_eV": -3.243, "slab_gap_eV": 2.924, "highest_filled_state_shares": {"Si": 0.03, "O": 0.97, "Hf": 0.0, "Al": 0.01, "B": 0.0}, "lowest_empty_state_shares": {"Si": 0.0, "O": 0.42, "Hf": 0.58, "Al": 0.0, "B": 0.0}, "threshold_shift_V": 2.622, "largest_force_left_eV_per_angstrom": 0.063, "dopants": {"Al": {"effective_coordination_number": 3.84, "oxygen_bond_angstrom": 1.759, "share_of_its_oxygens_on_Si": 0.71, "share_of_its_oxygens_on_Hf": 0.48}, "B": {"effective_coordination_number": 2.99, "oxygen_bond_angstrom": 1.364, "share_of_its_oxygens_on_Si": 0.33, "share_of_its_oxygens_on_Hf": 0.67}}, "Si_O_Si_bridges": 35, "oxygens_on_one_Si": 26, "O_O_bonds": 0}, "structure_from_the_learned_potentials": {"cell_angstrom": [10.5, 10.5, 29.0], "elements": "Si O O Si Si O O O O Si O O O Si O Si O Si O O O O Si O Si Si Si Si O O Si O O O Si Si Si Si O O O O Si O O O Si O O O O O O O O Si O O O O O O O O O Si O Si O Si O Si O O O Hf O O Hf O Hf Hf Hf O O Hf Hf O Hf O O O Hf O Hf O O O O O Hf Hf O O Hf O Hf O O O O O O Hf Hf O O Hf O O O O O Hf O Hf O O O Hf O Hf O O O Hf Hf O O Hf O O O O Al O B O O Al O Al O O Al O O Al O B Al O O O", "tags": "01111010111010101101110001110011001101001000010100111111110111100010000121221121212121122221121111212221221111211112212212112222221221121211212111111111111111111111", "positions_angstrom": [[6.169, 8.598, 8.702], [0.269, 0.483, 11.948], [9.815, 3.136, 10.042], [9.152, 0.559, 11.825], [1.322, 4.525, 13.53], [3.147, 6.063, 6.943], [1.708, 7.398, 11.629], [7.966, 6.501, 6.199], [5.534, 8.327, 10.199], [6.931, 6.944, 15.971], [7.454, 3.003, 14.401], [3.481, 0.656, 8.362], [8.106, 7.886, 15.157], [1.668, 5.991, 7.633], [4.589, 6.535, 11.806], [1.436, 3.488, 6.334], [7.295, 5.451, 15.457], [6.548, 4.302, 14.569], [7.749, 8.847, 8.893], [6.193, 5.006, 13.115], [4.945, 1.265, 10.373], [2.4, 9.708, 12.73], [9.06, 3.06, 6.679], [9.16, 4.525, 7.324], [2.323, 1.757, 8.55], [10.007, 4.23, 11.24], [3.612, 9.23, 13.67], [0.848, 6.962, 10.371], [2.502, 4.258, 5.321], [5.231, 5.897, 5.543], [8.668, 7.708, 9.672], [0.651, 3.689, 12.308], [0.892, 1.212, 9.072], [1.892, 6.64, 9.113], [5.445, 7.868, 11.749], [8.576, 4.819, 18.682], [6.396, 6.218, 6.687], [1.695, 0.671, 12.629], [6.425, 4.864, 7.624], [9.197, 1.808, 7.713], [1.527, 1.106, 14.155], [5.918, 7.503, 7.542], [6.14, 3.351, 7.047], [2.119, 2.193, 6.998], [5.834, 2.175, 8.116], [2.926, 2.83, 9.599], [3.899, 4.96, 5.97], [6.819, 7.605, 12.757], [10.445, 3.09, 5.739], [4.702, 3.563, 6.298], [2.939, 7.778, 14.188], [2.771, 1.61, 11.896], [8.694, 4.686, 12.076], [0.125, 5.535, 10.551], [4.899, 9.085, 12.71], [3.814, 2.342, 10.894], [4.53, 3.596, 11.516], [8.977, 0.742, 10.197], [7.493, 2.953, 6.164], [4.543, 3.444, 17.934], [7.747, 6.785, 10.614], [10.138, 8.116, 10.284], [5.156, 3.915, 15.241], [9.209, 6.753, 8.531], [0.376, 6.528, 6.712], [5.028, 0.92, 8.781], [8.388, 9.804, 12.497], [9.854, 1.72, 9.195], [5.696, 10.062, 8.281], [9.309, 6.097, 7.082], [1.32, 4.409, 7.693], [5.449, 4.522, 18.808], [7.382, 10.13, 21.862], [2.23, 3.823, 19.969], [2.128, 2.395, 23.627], [5.632, 3.766, 22.152], [8.58, 1.869, 12.636], [8.843, 6.235, 19.521], [3.884, 6.35, 23.255], [0.757, 5.195, 18.762], [2.131, 3.765, 22.154], [3.324, 6.974, 16.038], [9.131, 9.017, 22.155], [5.745, 0.945, 19.96], [5.634, 5.205, 23.678], [0.599, 1.553, 15.763], [0.234, 7.18, 19.67], [7.38, 7.605, 21.67], [0.384, 6.352, 23.255], [0.379, 7.604, 21.67], [9.131, 7.646, 23.628], [7.278, 7.346, 17.516], [0.838, 10.092, 18.512], [5.633, 10.455, 23.677], [10.054, 8.394, 15.929], [0.262, 8.662, 14.208], [9.235, 8.711, 20.103], [7.417, 1.913, 17.814], [2.128, 7.645, 23.63], [2.898, 2.204, 16.067], [2.131, 9.016, 22.156], [7.383, 6.351, 23.254], [3.876, 7.604, 21.671], [9.284, 4.94, 17.248], [0.382, 1.102, 23.252], [0.381, 10.129, 21.864], [0.529, 2.568, 19.387], [3.345, 8.039, 17.646], [1.923, 8.834, 19.918], [1.037, 6.856, 16.184], [0.378, 2.353, 21.668], [5.409, 3.57, 20.111], [6.929, 10.157, 15.068], [7.467, 8.025, 19.373], [7.695, 1.25, 19.592], [9.131, 10.455, 23.678], [3.875, 2.353, 21.669], [0.665, 4.911, 16.57], [0.383, 4.881, 21.865], [2.132, 10.454, 23.679], [2.149, 1.243, 19.37], [5.629, 2.396, 23.623], [2.241, 6.277, 20.049], [4.175, 1.914, 19.449], [2.134, 5.203, 23.679], [3.882, 1.102, 23.253], [9.129, 2.396, 23.624], [3.882, 4.88, 21.864], [5.629, 7.646, 23.626], [9.132, 3.767, 22.152], [7.455, 9.929, 18.521], [7.382, 1.103, 23.251], [3.881, 10.129, 21.865], [0.594, 2.858, 17.452], [1.913, 0.036, 16.946], [5.631, 9.017, 22.154], [3.803, 7.62, 19.509], [7.377, 2.356, 21.667], [4.769, 5.952, 18.967], [6.665, 0.331, 16.869], [9.133, 5.205, 23.678], [0.14, 8.226, 18.033], [7.382, 4.882, 21.862], [5.582, 8.51, 19.977], [3.439, 0.566, 16.276], [9.095, 3.573, 19.724], [8.492, 2.212, 13.957], [9.354, 1.77, 14.905], [0.852, 3.746, 14.953], [3.827, 3.618, 16.262], [4.771, 0.672, 17.448], [1.293, 7.565, 13.285], [10.045, 10.279, 16.643], [5.332, 7.144, 15.728], [7.467, 9.045, 13.759], [2.938, 4.723, 13.496], [0.646, 5.978, 13.702], [4.39, 4.967, 12.509], [9.892, 0.903, 19.319], [1.859, 5.08, 19.563], [7.494, 5.93, 12.103], [2.849, 5.072, 16.568], [3.963, 10.05, 14.987], [6.99, 4.688, 18.42]]}, "structure_after_r2SCAN": {"cell_angstrom": [10.5, 10.5, 29.0], "elements": "Si O O Si Si O O O O Si O O O Si O Si O Si O O O O Si O Si Si Si Si O O Si O O O Si Si Si Si O O O O Si O O O Si O O O O O O O O Si O O O O O O O O O Si O Si O Si O Si O O O Hf O O Hf O Hf Hf Hf O O Hf Hf O Hf O O O Hf O Hf O O O O O Hf Hf O O Hf O Hf O O O O O O Hf Hf O O Hf O O O O O Hf O Hf O O O Hf O Hf O O O Hf Hf O O Hf O O O O Al O B O O Al O Al O O Al O O Al O B Al O O O", "tags": "01111010111010101101110001110011001101001000010100111111110111100010000121221121212121122221121111212221221111211112212212112222221221121211212111111111111111111111", "positions_angstrom": [[6.169, 8.598, 8.702], [0.46, 0.462, 11.862], [9.8, 3.122, 10.045], [9.336, 0.519, 11.784], [1.573, 4.39, 13.426], [3.147, 6.063, 6.943], [1.679, 7.222, 11.682], [7.966, 6.501, 6.199], [5.578, 8.33, 10.202], [7.242, 6.955, 15.822], [7.635, 2.948, 14.361], [3.481, 0.656, 8.362], [8.389, 7.909, 15.027], [1.668, 5.991, 7.633], [4.737, 6.561, 11.853], [1.436, 3.488, 6.334], [7.588, 5.462, 15.279], [6.796, 4.299, 14.446], [7.749, 8.847, 8.893], [6.396, 4.95, 12.989], [4.951, 1.23, 10.375], [2.712, 9.732, 12.499], [9.06, 3.06, 6.679], [9.16, 4.525, 7.324], [2.323, 1.757, 8.55], [10.09, 4.226, 11.191], [3.829, 9.242, 13.538], [0.844, 6.942, 10.354], [2.502, 4.258, 5.321], [5.231, 5.897, 5.543], [8.686, 7.722, 9.65], [0.825, 3.737, 12.17], [0.892, 1.212, 9.072], [1.892, 6.64, 9.113], [5.651, 7.848, 11.734], [8.949, 4.931, 18.473], [6.396, 6.218, 6.687], [1.888, 0.632, 12.546], [6.425, 4.864, 7.624], [9.197, 1.808, 7.713], [1.705, 0.898, 14.113], [5.918, 7.503, 7.542], [6.14, 3.351, 7.047], [2.119, 2.193, 6.998], [5.834, 2.175, 8.116], [2.944, 2.834, 9.588], [3.899, 4.96, 5.97], [7.026, 7.559, 12.745], [10.445, 3.09, 5.739], [4.702, 3.563, 6.298], [3.172, 7.776, 14.048], [2.875, 1.756, 11.956], [8.882, 4.714, 12.152], [0.097, 5.526, 10.436], [5.2, 9.095, 12.709], [3.887, 2.383, 10.85], [4.702, 3.634, 11.346], [9.04, 0.701, 10.188], [7.493, 2.953, 6.164], [4.874, 3.532, 17.758], [7.756, 6.762, 10.566], [10.154, 8.113, 10.296], [5.398, 3.98, 15.119], [9.209, 6.753, 8.531], [0.376, 6.528, 6.712], [5.028, 0.92, 8.781], [8.59, 9.763, 12.45], [9.854, 1.72, 9.195], [5.696, 10.062, 8.281], [9.309, 6.097, 7.082], [1.32, 4.409, 7.693], [5.819, 4.592, 18.608], [7.771, 10.229, 21.667], [2.596, 3.931, 19.771], [2.517, 2.493, 23.432], [6.021, 3.864, 21.957], [8.807, 1.839, 12.613], [9.218, 6.334, 19.328], [4.273, 6.448, 23.06], [1.146, 5.304, 18.515], [2.52, 3.863, 21.96], [3.619, 7.056, 15.916], [9.52, 9.115, 21.96], [6.086, 1.011, 19.829], [6.023, 5.303, 23.483], [0.848, 1.566, 15.672], [0.619, 7.223, 19.486], [7.769, 7.703, 21.476], [0.773, 6.45, 23.06], [0.768, 7.702, 21.475], [9.52, 7.744, 23.433], [7.64, 7.372, 17.358], [1.157, 10.175, 18.447], [6.022, 10.553, 23.483], [10.32, 8.46, 15.862], [0.494, 8.63, 14.122], [9.61, 8.831, 19.916], [7.737, 2.035, 17.715], [2.518, 7.743, 23.435], [3.206, 2.219, 15.914], [2.52, 9.114, 21.961], [7.772, 6.449, 23.059], [4.265, 7.702, 21.476], [9.645, 5.08, 17.031], [0.771, 1.2, 23.058], [0.77, 10.227, 21.669], [0.891, 2.704, 19.176], [3.735, 8.168, 17.49], [2.32, 8.926, 19.77], [1.426, 7.023, 16.09], [0.767, 2.451, 21.473], [5.799, 3.653, 19.92], [7.148, 10.156, 14.974], [7.844, 8.125, 19.174], [8.046, 1.31, 19.441], [9.52, 10.553, 23.483], [4.264, 2.451, 21.474], [0.972, 5.033, 16.21], [0.772, 4.979, 21.67], [2.521, 10.552, 23.484], [2.502, 1.349, 19.221], [6.018, 2.494, 23.429], [2.632, 6.363, 19.837], [4.539, 1.981, 19.256], [2.523, 5.301, 23.485], [4.271, 1.2, 23.058], [9.518, 2.494, 23.429], [4.271, 4.978, 21.67], [6.018, 7.744, 23.431], [9.521, 3.865, 21.957], [7.781, 10.024, 18.324], [7.771, 1.201, 23.056], [4.27, 10.227, 21.67], [0.904, 2.968, 17.271], [2.198, 0.094, 16.874], [6.02, 9.115, 21.959], [4.194, 7.704, 19.321], [7.766, 2.454, 21.473], [5.144, 6.031, 18.762], [6.982, 0.477, 16.704], [9.522, 5.303, 23.483], [0.511, 8.302, 17.907], [7.772, 4.98, 21.667], [5.972, 8.592, 19.802], [3.714, 0.587, 16.159], [9.492, 3.727, 19.541], [8.702, 2.178, 13.927], [9.545, 1.758, 14.898], [1.153, 3.56, 14.799], [4.081, 3.659, 16.121], [5.08, 0.757, 17.31], [1.487, 7.421, 13.352], [10.308, 10.326, 16.562], [5.642, 7.156, 15.61], [7.654, 9.024, 13.683], [3.155, 4.66, 13.356], [0.926, 5.81, 13.985], [4.611, 4.943, 12.409], [10.231, 1.035, 19.186], [2.24, 5.176, 19.319], [7.662, 5.921, 12.063], [3.116, 5.126, 16.372], [4.145, 10.008, 14.898], [7.363, 4.765, 18.227]]}, "run_times": ["melt and quench of 2 cells with the learned potential PET-MAD, 64 runs (164 atoms): 2,180 to 7,327 s each on 4 vCPUs (AMD EPYC, Intel Xeon).", "r²SCAN relaxation, 128 runs (164 atoms): 112 to 1,046 s each on 16 vCPUs (AMD EPYC, Intel Xeon).", "HSE06 single point, 4 runs (164 atoms): 366 to 703 s each on 16 vCPUs (AMD EPYC)."]}